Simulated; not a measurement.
{"formula": "MnAm2SbO7", "space_group": "Imma", "property": "band gap", "method": {"name": "HSE06, without phonons or spin–orbit coupling", "program": "our DFT code", "known_error": "We have no test on such magnets, and in our tests on four magnetic dioxides of actinides HSE06 missed the measured gap by 0.3 eV on average."}, "notes": ["With americium this gap may depend on the code: in our one test, of its diiodide, VASP's was 0.4 eV narrower than our DFT code's.", "HSE06 can hold up moments and open a false gap in a compound that is really a metal, as many with one d electron or a mixed valence are.", "HSE06 with spin–orbit coupling isn't set up here for magnets.", "Spin–orbit coupling, which is left out, splits a partly filled f shell, and may change this gap markedly.", "The remaining notes are on the crystal's structure and ground state.", "Nearly all the compounds of Am from which the hull is built are copies of like elements' compounds, so a missing competing phase is likelier than usual.", "A partly filled 5f shell has several states in r²SCAN, and a calculation can end in one that is up to 0.1 eV per atom above the lowest, with another gap and another ranking of the magnetic orders. In our tests against measurement, r²SCAN bound trivalent americium too weakly, by about 0.8 eV for each Am atom, and tetravalent by 0.4. So it can make americium divalent where it really isn't.", "The ground state's moments on americium are the spins alone, without the orbital moments that spin–orbit coupling brings. In trivalent americium, the usual kind, the orbital moment cancels the spin, so americium may really have no moment.", "r²SCAN puts the filled 5f levels of americium too high and the empty ones too low, which can close a gap, and then makes its magnetic order unreliable.", "r²SCAN+U can choose the wrong magnetic order, or give one to a crystal that really has none."], "caution": "The crystal's structure or ground state is in some doubt; see the notes after the results.", "structure": {"cell": {"a": 7.216, "b": 7.517, "c": 10.443}, "sites": [["Mn", "4c", 0.25, 0.25, 0.25], ["Am", "4a", 0, 0, 0], ["Am", "4d", 0.25, 0.25, 0.75], ["Sb", "4b", 0, 0, 0.5], ["O", "4e", 0, 0.25, 0.1653], ["O", "4e", 0, 0.25, 0.5705], ["O", "4e", 0, 0.25, 0.8771], ["O", "16j", 0.203, 0.0319, 0.3751]], "relaxed_in": "r²SCAN+U (U = 1.7 eV on Mn)", "starting_structure": "a guess, made by putting other elements into another crystal's structure, with its cell estimated from like compounds, by learned potentials and a fit to DFT's volumes"}, "values": {"band_gap_eV": 0.69, "gap_type": "direct", "valence_top_at": "Γ", "conduction_bottom_at": "Γ", "least_direct_gap_eV": 0.69, "band_gap_with_spin_orbit_eV": null, "sizes_of_the_largest_moments_within_atomic_spheres_μB": {"Am": 5.37, "Mn": 3.51, "O": 0.11}}, "ground_state": {"method": "r²SCAN+U", "program": "our DFT code", "energy_above_hull_meV_per_atom": 16, "band_gap_eV": 0.0, "band_gap_with_spin_orbit_eV": 0.0, "magnetic_order": "ferromagnetic", "kind_of_order_is_decided_in_this_method": false}, "notes_on_the_results": {"notes": ["Both edges belong to the majority spin.", "The structure was relaxed as a metal's, since r²SCAN+U leaves it no gap.", "The remaining notes are on the crystal's structure and ground state.", "The crystal comes out as a metal with its U, which suits insulators: a U favours moments, and an order of charges or orbitals that would open a gap can be missed."]}, "run_times": {"this_property": ["Our DFT code, HSE06 single point with band energies, 2 runs (22 atoms, 4×4×4 k-mesh, spin-polarised): 6.4 min (bands at 6 k-points) and 10 min (bands at 4 k-points) on 16 vCPUs.", "Our DFT code, HSE06 single point with band energies (22 atoms, 4×4×4 k-mesh, bands at 6 k-points, spin-polarised): 7.0 min on 32 vCPUs (Intel Xeon).", "Our DFT code, PBEsol+U single point, 2 runs (22 atoms, 2×2×2 k-mesh, spin-polarised): 25 to 31 s each on 4 vCPUs (Intel Xeon).", "Our DFT code, PBEsol+U search for the lowest filling of the orbitals (22 atoms, 2×2×2 k-mesh, spin-polarised, light settings): 3.1 min on 4 vCPUs (Intel Xeon).", "Together these used 8.5 vCPU-hours."]}}